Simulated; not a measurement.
{"formula": "C14H11ErN2O11", "space_group": "P-1", "property": "relaxed structure and formation energy", "method": {"name": "r²SCAN+rVV10", "program": "our DFT code", "known_error": "On molecular and organic crystals with hydrogen in our tests, none with a Hubbard U, it put 14 formation energies 0.1 eV per atom below their measured enthalpies, and made volumes 5% too small, on average. Its competing phases and elements may have used any of our builds. Put on one zero, their energies agreed within 0.13 meV per atom in nine of ten, but about one magnetic run in fifty ended in another state."}, "notes": ["The hull is built from a list of measured and predicted phases of these elements, in the same method. Most of those were relaxed by a learned potential and then loosely by DFT, which in a few left the potential's cell as it was.", "The formation energy leaves out zero-point energy, which matters with so much hydrogen.", "An organic compound can lie far above the hull and still keep, since its bonds change only over high barriers.", "The groups are judged by their atoms' distances, and leave out bonds to metals.", "A label such as N1 counts that element's sites, in the structure's order.", "Our list of phases has no other structure of this formula, so none was compared.", "Er is calculated as trivalent, with its 4f electrons held in the core, so their moment and levels are left out. Its PAW file is pslibrary's, regenerated with an added f projector that was set by agreement with VASP.", "Holding 4f in the core leaves false steps in formation energy from one lanthanide to the next. In our tests against measurement, and relative to La₂O₃, the sesquioxides in plain r²SCAN are bound too weakly by 0.4 eV for each Pr, 0.25 for Nd and 0.1 for Sm, and too strongly by up to 0.1 for Tb to Er and 0.2 for Tm. Gd's and Lu's, with 4f in the valence, are 0.15 and 0.2 too weak on that scale. The steps are smaller in alloys. The energy above the hull mostly cancels these steps. A frozen 4f shell overstates the lanthanides' contraction. In our r²SCAN tests against measured cells, insulators' volumes were typically 2% too large with Pr or Nd and 1 to 2% too small with Dy to Tm, against 0.5% too large with Y, La or Lu.", "The gap in r²SCAN+rVV10 is usually too narrow, but the 4f levels that are left out, above all Pr's and Tb's, can really lie inside a wide gap, and make the real one narrower still."], "values": {"formation_energy_eV_per_atom": -0.823, "energy_above_hull_meV_per_atom": 158, "band_gap_eV": 3.01, "gap_is_direct": false, "least_direct_gap_eV": 3.02, "density_g_per_cm3": 2.45, "volume_Å3_per_atom": 9.58, "magnetic_order_without_4f_moments": "none", "covalent_groups_of_non_metals_per_formula_unit": {"C14H5N2O8": 1, "H2O": 3}, "dimensions_of_bonding": 1, "is_polar": false, "nearest_neighbours_Å": {"H–O": 0.97, "H–C": 1.08, "C–O": 1.22, "N–C": 1.33, "C–C": 1.38, "Er–O": 2.32}, "neighbours": {"N1 and N2": "2 C at 1.33 to 1.34 Å (121° apart) and 1 Er at 2.48 to 2.51 Å", "H1, H2, H3 and H4": "1 C at 1.08 Å", "H5, H6, H7 and H9": "1 O at 0.97 to 0.98 Å, facing 1 O at 1.78 to 1.89 Å (O–H···O 145 to 176°)", "H8": "1 O at 1.04 Å, facing 1 O at 1.49 Å (O–H···O 176°)", "H10 and H11": "1 O at 0.99 to 1.00 Å, facing 1 O at 1.65 to 1.72 Å (O–H···O 166 to 173°)", "Er": "7 O at 2.32 to 2.46 Å and 2 N at 2.48 and 2.51 Å", "C1, C4, C6 and C10": "1 N at 1.33 to 1.34 Å and 2 C at 1.39 to 1.51 Å", "C2, C3, C7 and C9": "1 H at 1.08 Å and 2 C at 1.38 to 1.39 Å (C–C–C 117 to 120°)", "C5 and C8": "3 C at 1.39 to 1.50 Å", "C11, C12, C13 and C14": "2 O at 1.22 to 1.31 Å (124 to 126° apart) and 1 C at 1.49 to 1.51 Å", "O1, O3 and O9": "1 C at 1.22 to 1.24 Å", "O2, O7 and O8": "1 C at 1.25 to 1.27 Å and 1 Er at 2.32 to 2.36 Å", "O4 and O6": "2 H at 0.97 to 0.98 Å (101 to 109° apart) and 1 Er at 2.35 to 2.40 Å", "O5": "1 H at 1.04 Å and 1 C at 1.31 Å", "O10": "1 C at 1.29 Å and 2 Er at 2.33 and 2.46 Å", "O11": "2 H at 0.99 and 1.00 Å (108° apart)"}, "shortest_distances_of_other_pairs_Å": {"Er–Er": 3.82}, "lowest_mixture_of_other_formulas": [{"formula": "NH4HCO3", "space_group": "Pccn", "share_of_atoms": 0.513, "formation_energy_eV_per_atom": -0.965, "structure_is_from": "the Materials Project"}, {"formula": "C", "share_of_atoms": 0.269}, {"formula": "Er2(CO3)3", "space_group": "I2_13", "share_of_atoms": 0.179, "formation_energy_eV_per_atom": -2.482, "structure_is_by_analogy": true}, {"formula": "H2O", "space_group": "R-3", "share_of_atoms": 0.038, "formation_energy_eV_per_atom": -1.067, "structure_is_from": "the Materials Project"}], "energy_above_that_mixture_meV_per_atom": 158}, "structure": {"cell": {"a": 9.093, "b": 9.064, "c": 9.108, "alpha": 87.72, "beta": 86.6, "gamma": 86.47}, "sites": [["N", "2i", 0.124, 0.3664, 0.2689], ["N", "2i", 0.1694, 0.6236, 0.1486], ["H", "2i", 0.0226, 0.9409, 0.5874], ["H", "2i", 0.1019, 0.0378, 0.8145], ["H", "2i", 0.1587, 0.99, 0.0784], ["H", "2i", 0.2508, 0.8041, 0.6745], ["H", "2i", 0.3011, 0.1967, 0.9474], ["H", "2i", 0.329, 0.4858, 0.4616], ["H", "2i", 0.399, 0.1277, 0.0634], ["H", "2i", 0.4084, 0.1807, 0.6707], ["H", "2i", 0.3955, 0.635, 0.4001], ["H", "2i", 0.3911, 0.899, 0.4361], ["H", "2i", 0.5061, 0.8031, 0.5334], ["Er", "2i", 0.368, 0.4187, 0.1489], ["C", "2i", 0.0012, 0.4487, 0.2393], ["C", "2i", 0.0181, 0.8326, 0.6404], ["C", "2i", 0.0239, 0.1323, 0.8267], ["C", "2i", 0.0311, 0.6052, 0.2008], ["C", "2i", 0.0684, 0.2712, 0.7792], ["C", "2i", 0.1158, 0.2303, 0.3286], ["C", "2i", 0.1181, 0.8838, 0.114], ["C", "2i", 0.137, 0.6141, 0.7499], ["C", "2i", 0.1445, 0.7557, 0.6859], ["C", "2i", 0.2118, 0.7575, 0.1059], ["C", "2i", 0.2135, 0.2781, 0.6955], ["C", "2i", 0.261, 0.1522, 0.3644], ["C", "2i", 0.2735, 0.5467, 0.8174], ["C", "2i", 0.3666, 0.7635, 0.0393], ["O", "2i", 0.2321, 0.364, 0.5905], ["O", "2i", 0.2552, 0.4539, 0.9225], ["O", "2i", 0.2574, 0.0308, 0.4329], ["O", "2i", 0.3065, 0.1887, 0.0537], ["O", "2i", 0.3137, 0.1786, 0.7406], ["O", "2i", 0.3579, 0.5417, 0.3724], ["O", "2i", 0.3764, 0.2198, 0.3247], ["O", "2i", 0.3943, 0.5949, 0.7697], ["O", "2i", 0.4027, 0.8785, 0.9738], ["O", "2i", 0.4487, 0.6428, 0.0518], ["O", "2i", 0.4616, 0.8103, 0.4365]], "relaxed_in": "r²SCAN+rVV10", "before_relaxation": {"source": "a measured one from the Crystallography Open Database", "space_group": "P-1", "cell": {"a": 9.181, "b": 9.238, "c": 9.389, "alpha": 86.86, "beta": 86.22, "gamma": 85.85}, "sites": [["N", "2i", 0.124, 0.366, 0.2675], ["N", "2i", 0.1671, 0.62, 0.1474], ["H", "2i", 0.022, 0.9205, 0.5933], ["H", "2i", 0.0896, 0.0576, 0.813], ["H", "2i", 0.1455, 0.9684, 0.0865], ["H", "2i", 0.2321, 0.7967, 0.6771], ["H", "2i", 0.2927, 0.2187, 0.9676], ["H", "2i", 0.3212, 0.4906, 0.4372], ["H", "2i", 0.3723, 0.1282, 0.0581], ["H", "2i", 0.3866, 0.1872, 0.6829], ["H", "2i", 0.4033, 0.605, 0.3959], ["H", "2i", 0.4134, 0.8859, 0.4206], ["H", "2i", 0.4837, 0.8004, 0.5225], ["Er", "2i", 0.3689, 0.4159, 0.1468], ["C", "2i", 0.0002, 0.4468, 0.2369], ["C", "2i", 0.0173, 0.8307, 0.6427], ["C", "2i", 0.0245, 0.1389, 0.8227], ["C", "2i", 0.0297, 0.6024, 0.1992], ["C", "2i", 0.0693, 0.2756, 0.7774], ["C", "2i", 0.1153, 0.231, 0.3278], ["C", "2i", 0.1153, 0.8776, 0.1182], ["C", "2i", 0.1367, 0.6154, 0.7536], ["C", "2i", 0.1429, 0.7544, 0.6892], ["C", "2i", 0.2093, 0.753, 0.108], ["C", "2i", 0.2128, 0.2839, 0.6932], ["C", "2i", 0.2622, 0.1529, 0.3619], ["C", "2i", 0.2721, 0.5483, 0.8208], ["C", "2i", 0.3642, 0.761, 0.0472], ["O", "2i", 0.2297, 0.3692, 0.5914], ["O", "2i", 0.2541, 0.4551, 0.923], ["O", "2i", 0.2583, 0.0338, 0.4291], ["O", "2i", 0.3027, 0.1901, 0.0518], ["O", "2i", 0.313, 0.1847, 0.7372], ["O", "2i", 0.3594, 0.5373, 0.3681], ["O", "2i", 0.3752, 0.2193, 0.3216], ["O", "2i", 0.3918, 0.5972, 0.7752], ["O", "2i", 0.4027, 0.8767, 0.9914], ["O", "2i", 0.4463, 0.6404, 0.0527], ["O", "2i", 0.4601, 0.8074, 0.4381]]}}, "measured": ["Measured at an unlisted temperature: a = 9.181 Å, b = 9.238 Å, c = 9.389 Å, α = 86.86°, β = 86.22° and γ = 85.85° (Inorganic Chemistry, 2012; COD 4328321). The relaxed volume is 5.6% smaller. In the measured cell, the relaxed fractional coordinates put every atom but H within 0.17 Å of its measured place, and every H within 0.29 Å. A measured place of H is often rough, above all where it was found with X-rays, which hardly see H and put it too near the atom that it is bonded to."], "notes_on_the_results": {"notes": ["DFT reaches this structure both by itself and after a learned potential has taken the relaxation's first steps. No distortion of lower symmetry was looked for, except any that an order of spins or orbitals brings, so the crystal may be unstable against one.", "Its volume ends 6% smaller than in the measured structure from which it began. The calculation leaves out thermal and zero-point expansion.", "Through its 2 N and 7 O, Er shares an edge with 1 Er. That count leaves out C.", "The strongest bonds, judged by their lengths, form chains and separate H₂O groups, and the shortest contact between those is H–O at 1.49 Å. Between atoms other than H it is O–O at 2.53 Å.", "The formation energy is relative to N₂ molecules, H₂ molecules, hcp Er (taken without spin, though weak 5d moments would lower that metal by about 20 meV per atom in r²SCAN with 4f frozen), graphite and O₂ molecules.", "No moments survive from a start with parallel spins.", "The band gap is indirect, from the zone-boundary point k = (0.5, 0.5, 0.5) to the zone-boundary point k = (0, 0, 0.5). The least direct gap lies at the zone-boundary point k = (0, 0, 0.5). Here k is in the reciprocal axes of the conventional cell."]}, "run_times": {"relaxation_and_ground_state": ["The learned potential PET-OMat, first guess at the structure, which DFT may not use (78 atoms): 61 s on 4 vCPUs (AMD EPYC).", "Our DFT code, r²SCAN+rVV10 single point, 2 runs (78 atoms, spin-polarised): 18 s (16 k-points) and 23 s (18 k-points) on 16 vCPUs (AMD EPYC).", "Our DFT code, r²SCAN+rVV10 relaxation, 4 runs (78 atoms): from 17 s (16 k-points, 2 steps) to 39 s (12 k-points, 11 steps) on 16 vCPUs (AMD EPYC), summing to 1.9 min.", "Our DFT code, r²SCAN+rVV10 single point with band energies, 3 runs (78 atoms, 16 k-points): from 17 s (bands at 15 k-points) to 56 s (bands at 96 k-points) on 16 vCPUs (AMD EPYC), summing to 1.9 min.", "Together these used 76 vCPU-minutes."]}}